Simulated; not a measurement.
{"formula": "AgGaAl4S8", "space_group": "P-42m", "property": "Seebeck coefficient against doping and temperature", "of": {"carriers": "electrons"}, "method": {"name": "Boltzmann equation at a constant relaxation time, on r²SCAN's bands with spin–orbit coupling", "program": "The DFT code and BoltzTraP2 26.3.1", "known_error": "In our only tests with gaps over 1 eV in r²SCAN, on three oxides and TiCoSb, whose gaps reach 2.2 eV, it fell short of all 14 measured coefficients, typically by a third. Our checks add no k-points between the lines that a note describes, so a value can occasionally be off by several times what they show, above all where many bands cross near an edge, as in a supercell."}, "notes": ["Each mass is that of one parabolic band with as many electrons and the same conductivity or Seebeck coefficient.", "The values without an axis are for grains of all orientations side by side.", "While one sign of carrier conducts, the coefficient depends on how the relaxation time changes with energy, and not on its length. The second set of values has scattering in proportion to the density of states, which in doped crystals missed measurements by more, nearly always falling short, and sometimes had the wrong sign.", "Doping only moves the Fermi level in the static crystal's bands, which is crude at 10²¹ per cm³. Phonon drag and polarons are left out, and whether the crystal can be so doped or so heated isn't calculated.", "The remaining notes are on the crystal's structure and ground state.", "r²SCAN puts Cu's and Ag's filled d levels too high, so such a compound's gap is typically 0.6 to 1.1 eV too narrow, and can close."], "caution": "Some of these results are doubtful; see the notes after them.", "values": {"net_doping_per_cm3": [1e+18, 1e+19, 1e+20, 1e+21], "seebeck_coefficient_microvolt_per_K": {"300 K": [-442, -252, -108, -67], "600 K": [-585, -390, -221, -114], "900 K": [-682, -485, -299, -149]}, "seebeck_coefficient_with_scattering_by_density_of_states_microvolt_per_K": {"300 K": [-373, -182, -35, -28], "600 K": [-477, -281, -107, -43], "900 K": [-555, -358, -174, -67]}, "seebeck_coefficient_by_axis_microvolt_per_K": {"a": {"300 K": [-449, -258, -116, -63], "600 K": [-592, -397, -225, -111], "900 K": [-685, -488, -300, -147]}, "c": {"300 K": [-409, -215, -44, -104], "600 K": [-530, -336, -178, -148], "900 K": [-660, -464, -291, -170]}}, "conductivity_over_relaxation_time_1e18_per_ohm_m_s": {"300 K": [0.039, 0.37, 3.0, 23], "600 K": [0.029, 0.29, 2.6, 23], "900 K": [0.025, 0.25, 2.4, 21]}, "conductivity_over_relaxation_time_by_axis_1e18_per_ohm_m_s": {"a": {"300 K": [0.048, 0.47, 4.0, 32], "600 K": [0.039, 0.39, 3.6, 31], "900 K": [0.034, 0.34, 3.3, 29]}, "c": {"300 K": [0.02, 0.18, 0.96, 5.6], "600 K": [0.01, 0.097, 0.71, 5.7], "900 K": [0.0071, 0.07, 0.64, 5.7]}}, "fermi_level_above_the_conduction_band_bottom_eV": {"300 K": [-0.07, 0.0, 0.09, 0.28], "600 K": [-0.21, -0.09, 0.05, 0.26], "900 K": [-0.38, -0.2, -0.01, 0.23]}, "conductivity_mass_in_electron_masses": {"300 K": [0.73, 0.75, 0.95, 1.2], "600 K": [0.96, 0.97, 1.1, 1.2], "900 K": [1.1, 1.1, 1.2, 1.3]}, "seebeck_mass_in_electron_masses": {"300 K": [0.67, 0.69, 0.85, 2.3], "600 K": [1.0, 1.0, 1.2, 2.1], "900 K": [1.4, 1.5, 1.6, 2.0]}, "highest_power_factor_over_relaxation_time_1e10_W_per_m_K2_s": {"300 K": 10, "600 K": 29, "900 K": 48}, "doping_at_that_power_factor_per_cm3": {"300 K": 9e+20, "600 K": 1e+21, "900 K": 1e+21}, "seebeck_coefficient_at_that_power_factor_microvolt_per_K": {"300 K": -69, "600 K": -114, "900 K": -149}, "with_a_coefficient_of_at_least_100_microvolt_per_K": {"highest_power_factor_over_relaxation_time_1e10_W_per_m_K2_s": {"300 K": 3.5}, "doping_at_that_power_factor_per_cm3": {"300 K": 1e+20}, "seebeck_coefficient_at_that_power_factor_microvolt_per_K": {"300 K": -101}}, "gap_of_these_bands_eV": 2.3}, "structure": {"cell": {"a": 5.198, "c": 11.251}, "sites": [["Ag", "1a", 0, 0, 0], ["Ga", "1b", 0.5, 0.5, 0.5], ["Al", "4m", 0, 0.5, 0.2605], ["S", "4n", 0.2408, 0.2408, 0.3871], ["S", "4n", 0.2595, 0.2595, 0.8501]], "relaxed_in": "r²SCAN", "starting_structure": "a calculated one, made by putting other elements into a structure from the Materials Project or the Crystallography Open Database and relaxing it with the learned potential PET-OMat"}, "ground_state": {"method": "r²SCAN", "program": "dft", "energy_above_hull_meV_per_atom": 16, "magnetic_order": "none"}, "notes_on_the_results": {"notes": ["The bands have a gap of 2.30 eV, against a gap of 2.32 eV without spin–orbit coupling.", "Within 0.3 eV of their bottom, the conduction bands have minima at Γ (one valley), at M (one valley, 0.18 eV higher), at Z (one valley, 0.20 eV higher) and at Γ (one valley, shared by 2 bands, 0.22 eV higher). Valleys with a barrier of under 15 meV between them count as one. Where two bands cross, the interpolation can make the crossing look like a valley.", "The sums count the calculated bands' states within 1.2 eV of the band edges, with BoltzTraP2's limit on the Fermi function's argument (fd._FD_XMAX) set to 60. For the second set, our script finds the mean squared velocity at each energy in bins of 0.005 meV, on up to eight randomly shifted k-meshes.", "BoltzTraP2 interpolated the bands from 576 k-points that symmetry leaves distinct, and misses further points near the edges by about 1 meV. The crystal's lattice planes lie up to 11.3 Å apart, so each k-point near a band edge was put on a line of 16 across the zone, at right angles to those planes. As a check, the sums were repeated with lines of half as many, and with a Fourier series that is smoother from one line to the next, each time with other random shifts. That changes the given tables of Seebeck coefficients and conductivities by 2% or less, with a coefficient's size taken as at least 86 μV/K and at most 500.", "The highest power factor is sought among the dopings of 10¹⁷ to 10²¹ per cm³ that give the coefficient the carriers' own sign, and leave the Fermi level within 0.5 eV of the gap. At 600 and 900 K it is still rising at one of those limits. At 300 K its coefficient is under 100 μV/K in size, so the carriers' own conduction of heat would leave a poor thermoelectric."]}, "run_times": {"this_property": ["r²SCAN+SOC single point with band energies, 3 runs (14 atoms, 32 k-points): from 9 s (bands at 24 k-points) to 85 s (bands at 122 k-points) on 16 vCPUs, summing to 2.5 min.", "r²SCAN+SOC single point with band energies, 2 runs (14 atoms, 32 k-points): 2.6 min (bands at 187 k-points) and 4.3 min (bands at 188 k-points) on 16 vCPUs (Intel Xeon).", "BoltzTraP2, band interpolation and Boltzmann transport, 3 runs (14 atoms, 20 bands): from 17 s (304 irreducible k-points) to 21 s (576 irreducible k-points) on 4 vCPUs (AMD EPYC), summing to 56 s.", "BoltzTraP2, band interpolation and search for valleys (14 atoms, 20 bands, 207 irreducible k-points): 3 s on 4 vCPUs (AMD EPYC).", "Together these used 2.6 vCPU-hours."]}}